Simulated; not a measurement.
{"formula": "Cr5Al8", "space_group": "I-43m", "property": "relaxed structure and formation energy", "method": {"name": "r²SCAN", "program": "dft", "known_error": "On magnetic metals in our tests, it missed measured formation enthalpies by 0.08 eV per atom and volumes by 2% on average. Its competing phases and elements may have used any of our builds. Put on one zero, their energies agreed within 0.13 meV per atom in nine of ten, but about one magnetic run in fifty ended in another state."}, "notes": ["A learned potential took the relaxation's first steps, and DFT finished it. No distortion of lower symmetry was looked for, except any that an order of spins or orbitals brings, so the crystal may be unstable against one.", "The hull is built from a list of measured and predicted phases of these elements, in the same method. Most of those were relaxed by a learned potential and then loosely by DFT, which in a few left the potential's cell as it was.", "In our tests the cohesive energies of 22 transition metals missed by 0.4 eV per atom on average, and a compound carries its elements' errors in proportion.", "The states at the Fermi level are averaged over about 0.1 eV.", "A label such as Cr1 counts that element's sites, in the structure's order.", "The formation energy is relative to antiferromagnetic bcc Cr and fcc Al.", "r²SCAN puts the magnetic metals Cr, Fe and Co too low in energy beside many of their compounds, so one that has been made can seem unstable, most of all where that element is among its competing phases. In our tests, the formation energies of CoSb, Co₂P, Zr₂Co, HfCo₂, FeGe, FeSi and Cr₃Si lay about 0.1 to 0.2 eV per atom above measured ones, but those of Pt's alloys with Cr or Fe (CrPt₃, FePt, FePt₃ and Fe₃Pt) lay about as far below.", "r²SCAN can give a metal moments that are too large, or that the real one lacks, and can choose the wrong order.", "r²SCAN's large moments on Cr made several metals' volumes over 5% too large in our tests."], "structure": {"cell": {"a": 9.129}, "sites": [["Cr", "8c", 0.1703, 0.1703, 0.1703], ["Cr", "12e", 0.3474, 0, 0], ["Al", "8c", 0.388, 0.388, 0.388], ["Al", "24g", 0.182, 0.182, 0.4718]], "relaxed_in": "r²SCAN", "before_relaxation": {"source": "a calculated one from the Open Quantum Materials Database", "space_group": "I-43m", "cell": {"a": 8.923}, "sites": [["Cr", "8c", 0.1686, 0.1686, 0.1686], ["Cr", "12e", 0.3561, 0, 0], ["Al", "8c", 0.3916, 0.3916, 0.3916], ["Al", "24g", 0.1872, 0.1872, 0.4679]]}}, "values": {"formation_energy_eV_per_atom": -0.156, "energy_above_hull_meV_per_atom": 61, "cohesive_energy_eV_per_atom": 3.71, "band_gap_eV": 0.0, "states_at_fermi_level_per_eV_per_atom": 0.34, "unenhanced_sommerfeld_coefficient_mJ_per_K2_per_mol_of_atoms": 0.79, "density_g_per_cm3": 4.15, "volume_Å3_per_atom": 14.63, "magnetic_order": "antiferromagnetic", "kind_of_order_is_decided_in_this_method": true, "net_moment_μB_per_formula_unit": 0.0, "dimensions_of_bonding": 3, "is_polar": false, "nearest_neighbours_Å": {"Cr–Al": 2.59}, "neighbours": {"Cr1": "9 Al (3 at 2.63, 3 at 2.69 and 3 at 2.76 Å) and 3 Cr at 2.73 Å [distorted icosahedron]", "Cr2": "10 Al at 2.59 to 2.93 Å and 3 Cr (2 at 2.73 and 1 at 2.79 Å)", "Al1": "6 Cr (3 at 2.59 and 3 at 2.69 Å) and 6 Al (3 at 2.77 and 3 at 2.89 Å) [distorted icosahedron]", "Al2": "6 Cr at 2.61 to 2.93 Å and 5 Al (4 at 2.68 and 1 at 2.77 Å)"}, "lowest_mixture_of_other_formulas": [{"formula": "CrAl", "space_group": "Pm-3m", "share_of_atoms": 0.538, "formation_energy_eV_per_atom": -0.232, "structure_is_by_analogy": true}, {"formula": "CrAl3", "space_group": "I4/mmm", "share_of_atoms": 0.462, "formation_energy_eV_per_atom": -0.201, "structure_is_from": "the Materials Project"}], "energy_above_that_mixture_meV_per_atom": 61}, "measured": ["Measured on Al8Cr5 (γ, R3m): density 4.22 g/cm³ (quenched from 1215 C, measured density).", "Measured on Cr5Al8 (R3m): density 4.261 g/cm³ (X-ray).", "Measured on Al8Cr5 (γ2, R3m): formation enthalpy -197 kJ/mol.", "Measured on Al8Cr5 (R3m): volume 14.25 Å³/atom (diffraction)."], "notes_on_the_results": {"notes": ["Another structure of this formula, a measured one (COD 1100049) in space group R3m, lies 103 meV per atom above the crystal."]}, "run_times": {"relaxation_and_ground_state": ["The learned potential PET-OMat, first guess at the structure, which DFT may not use (26 atoms): 9 s on 4 vCPUs (AMD EPYC).", "r²SCAN single point (26 atoms, 3×3×3 k-mesh, spin-polarised): 17 s on 4 vCPUs (AMD EPYC).", "r²SCAN single point, 58 runs (spin-polarised): from 9 s to 80 s (both of those: 26 atoms, 5×5×5 k-mesh, light settings) on 16 vCPUs, summing to 33 min.", "r²SCAN relaxation, 5 runs (spin-polarised): from 36 s (26 atoms, 5×5×5 k-mesh, 8 steps) to 3.2 min (26 atoms, 5×5×5 k-mesh, 7 steps) on 16 vCPUs (Intel Xeon), summing to 8.1 min.", "r²SCAN single point with band energies (52 atoms, 128 k-points, bands at 28 k-points, spin-polarised): 73 s on 16 vCPUs (Intel Xeon).", "Together these used 11 vCPU-hours."]}}